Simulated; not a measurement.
{"property": "adsorption energy", "adsorbate": "TiCl4", "adsorbate_name": "titanium tetrachloride", "adsorbate_formula": "Cl4Ti", "surface": "bare NiAl(110)", "series": ["Adsorption of compounds of Ti on bare NiAl(110), changing the ligands", "Adsorption of the compounds MCl4 on bare NiAl(110), changing the central atom M", "Adsorption of TiCl4 on bare silicides and aluminides, changing the compound"], "definition": "The energy of the slab with one adsorbate, less those of the relaxed clean slab and the free adsorbate, so that a negative one means binding. It has no zero-point, thermal or spin–orbit term.", "method": "Plane-wave PAW DFT, with a dipole correction and Gaussian smearing of 0.2 eV, extrapolated to none. r²SCAN+rVV10 relaxed the slabs at a cutoff of 570 eV with a shifted 2×2 mesh, and their energies are single points with a Γ-centred 3×3 mesh. rev-vdW-DF2 and vdW-DF2 each relaxed the lowest structure and its references again, with no search of its own (so a looser form may be lower in it) and with the slab scaled to its own lattice, at 510 eV (570 for vdW-DF2). The free adsorbate is in a box, at Γ with 0.01 eV of smearing. The DFT code's cutoffs are the middle of a smooth edge, and its single points have its search for lower electronic states. The slab's runs have no spin, and that with the adsorbate was tested for a magnetic state.", "slab": "The slab was cut from the bulk crystal, with 4 atomic layers. The lowest 2 are held at the bulk's places. Its cell has 32 Ni and 32 Al, and one adsorbate on one side, which is 1.08 per nm².", "search": "The learned potential PET-MAD with D3 and another learned potential proposed poses from 208 starts and 48 further moves. DFT took a few steps in 10 trials, and went on to relax 2. The search was for the whole molecule, and didn't look for its reactions, whose products may lie much lower. Starts were put in contact, so a barrier may lie between the gas and a structure here.", "known_errors": "Against 16 measured energies of NH₃ and small organic molecules on Cu, Ag, Au and Pt, r²SCAN+rVV10 failed our check. It missed them by 0.22 eV on average (31% of their mean), always binding too strongly, and changes between like cases by 0.22 eV (42%). The other methods' errors in the energies were 11% in rev-vdW-DF2, 34% in vdW-DF2 and 55% in RPBE (4 cases). None of those adsorbates had Cl or Ti. Against the RPA on its own structures, on Cu, Ru, Mo and TiN, r²SCAN+rVV10 bound molecules more strongly by 0.42 eV on average (44%, in 38 cases), and atoms and radicals by 0.45 eV (12%, in 17). rev-vdW-DF2 did so by 21% and 13%. In 70 random cases, two searches that were at least as thorough as this one differed by over 0.05 eV in five (by up to 1.2 eV, or about 50%), and in a sixth only one of them found a minimum with the molecule whole. So a lower structure is missed in a few per cent or more. In 25 cases, 1.3 to 2 times the area moved the energy by 0.02 eV on average (1%), and 0.19 at most. On ten metallic faces two more held layers moved CO's and O's energies by 0.06 eV on average (2%), and by 0.13 at most.", "adsorption_energy_eV": {"r²SCAN+rVV10": -1.76, "rev-vdW-DF2": -1.6, "vdW-DF2": -0.71}, "agreement": "The 3 functionals agree on the sign. They span 1.05 eV, or 60% of r²SCAN+rVV10's value.", "log10_of_the_desorption_rate_per_s": {"about": "Only an estimate, which takes the binding energy for the barrier. Its prefactor of 1e16 per second is assumed, and could be off by two or three powers of ten. Each 0.1 eV of error in the energy is about another, and r²SCAN+rVV10 mostly binds too strongly, so the true rate is probably higher, and may lie outside the range. A reaction may come first.", "150 °C": {"r²SCAN+rVV10": -5, "range_over_the_functionals": [-5, 8]}, "300 °C": {"r²SCAN+rVV10": 1, "range_over_the_functionals": [1, 10]}}, "in_r²SCAN+rVV10": {"geometry": {"about": "A bond here is a distance within 0.4 Å of the sum of two covalent radii, or 0.3 Å with H.", "binding": "Its Ti is bonded to 1 Ni of the surface; 4 of its Cl are each bonded to 1 Al of the surface.", "bonds_to_the_surface": {"adsorbate Ti (which had bonds to 4 Cl) to surface Ni": {"ang": [2.24], "bond_index_ICOBI": [0.74]}, "adsorbate Cl (which had bonds to 1 Ti) to surface Al": {"ang": [2.44, 2.44, 2.45, 2.45], "bond_index_ICOBI": [0.42, 0.42, 0.42, 0.42]}}, "height_of_its_lowest_Ti_over_the_outermost_Al_and_Ni_ang": 2.16, "its_most_changed_bonds_free_and_adsorbed_ang": {"Ti–Cl": [[2.172, 2.378], [2.172, 2.377], [2.172, 2.376], [2.172, 2.376]]}, "largest_move_in_the_slab_but_for_H_ang": {"Al": 0.13}, "shortest_distance_to_its_periodic_images_ang": 5.33}, "parts_of_the_energy_eV": {"straining_the_slab": 0.23, "straining_the_adsorbate": 3.09, "between_its_periodic_images_without_the_slab": 0.0, "joining_the_two_in_those_shapes": -5.08}, "rVV10's_term_within_the_whole_eV": -0.59, "bader_charges_e": {"net_on_the_adsorbate's_atoms": -1.2, "at_its_closest_bonds_before_and_after": {"adsorbate Ti (which had bonds to 4 Cl)": [2.03, 1.73], "surface Ni": [-1.81, -2.18], "adsorbate Cl (which had bonds to 1 Ti)": [-0.51, -0.73], "surface Al": [1.51, 1.79]}}, "dipole_of_the_free_adsorbate_debye": 0.0, "work_function_clean_and_covered_eV": [4.87, 4.91], "d_band_centre_of_the_clean_site_from_the_fermi_level_eV": {"Ni": -1.65}, "vibrations": {"about": "Harmonic and unscaled. The slab is fixed but for atoms bonded to the adsorbate (unless 6.5 or more times as heavy as their partner), so some modes are partly the slab's. The zero-point change is with all of it fixed. The adsorbed list has only modes with over 12% of their kinetic energy on the adsorbate, so it may lack the Al–Cl stretching against the surface, in which mostly the slab's lighter atom moves. Modes against the surface are rough, and those under 100 cm⁻¹ aren't listed.", "free_per_cm": [505, 502, 502, 384, 133, 133, 133, 113, 113], "adsorbed_per_cm": [355, 343, 336, 303, 273, 261, 230, 214, 207, 191, 189, 181, 178, 164, 153, 138, 111, 108, 108, 103], "change_of_zero_point_energy_on_adsorption_eV": 0.01}, "other_relaxed_structures": [{"binding": "Its Ti is bonded to 2 Al and 2 Ni of the surface; 1 of its Cl is bonded to 1 Ni of the surface; 2 of its Cl are each bonded to 1 Al of the surface.", "closest_bonds": ["adsorbate Ti (which had bonds to 4 Cl) to surface Ni, 2.37 Å", "adsorbate Cl (which had bonds to 1 Ti) to surface Ni, 2.31 Å"], "energy_from_the_same_zero_eV": -1.39}], "structure": {"about": "In Å, from the slab's nearest atom, with z along the outward normal.", "cell_ang": [[11.43, 0.0, 0.0], [-5.715, 8.082, 0.0], [0.0, 0.0, 27.0]], "adsorbate": ["Ti 0.00 0.00 2.24", "Cl 1.64 -1.66 2.71", "Cl -1.64 1.66 2.71", "Cl 1.61 1.69 2.71", "Cl -1.60 -1.69 2.71"], "nearest_atoms_of_the_slab": ["Ni 0.00 0.00 0.00", "Al 1.45 2.04 0.30", "Al -1.45 -2.04 0.30", "Al 1.45 -2.04 0.30", "Al -1.44 2.04 0.30", "Ni 2.90 0.00 -0.07", "Ni -2.90 0.00 -0.07", "Al 4.32 -2.03 0.15", "Al -4.32 2.03 0.15", "Al -4.31 -2.03 0.15", "Al 4.32 2.03 0.15", "Ni 2.86 4.04 -0.06", "Ni 2.86 -4.04 -0.06"]}}, "as_the_other_functionals_relaxed_it": {"rev-vdW-DF2": {"lattice_longer_by_percent": 0.8, "bond_from_its_Ti_to_Ni_ang": 2.26}, "vdW-DF2": {"lattice_longer_by_percent": 2.8, "bond_from_its_Ti_to_Ni_ang": 2.33}}, "orbital_levels_from_the_vacuum_eV": {"about": "An empty level within 1.2 eV of the vacuum is left out.", "r²SCAN+rVV10": {"free_adsorbate": {"highest_filled": -8.6, "lowest_empty": -4.53}}}, "runs_below": "They are those on the slab with its adsorbate, and any that ran out of memory. The references' had like inputs, and are left out with their warnings. The first steps were stopped after six on purpose, which the DFT code can call a failure.", "run_times": ["relaxations with a learned potential, and not DFT (69 atoms): 20 s on one shared H100.", "search for poses with the learned potential PET-MAD-S 1.6.0 and D3 (69 atoms): 799 s on 16 vCPUs (AMD EPYC).", "r²SCAN+rVV10 first steps from several poses in the DFT code, 3 runs (69 atoms): 186 to 504 s each on 8 vCPUs (AMD EPYC).", "r²SCAN+rVV10 forces at displaced structures, for vibrations, in the DFT code (69 atoms): 3,020 s on 8 vCPUs (AMD EPYC).", "r²SCAN+rVV10 single point (69 atoms): 722 s on 16 vCPUs (AMD EPYC).", "r²SCAN+rVV10 single point (69 atoms): 261 s on 8 vCPUs (AMD EPYC).", "rev-vdW-DF2 relaxation (69 atoms): 93 s on 8 vCPUs (AMD EPYC).", "rev-vdW-DF2 single point (69 atoms): 65 s on 8 vCPUs (AMD EPYC).", "vdW-DF2 relaxation (69 atoms): 131 s on 8 vCPUs (AMD EPYC).", "vdW-DF2 single point (69 atoms): 104 s on 8 vCPUs (AMD EPYC)."]}